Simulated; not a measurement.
{"series": "A molecule breaks one of a surface atom's bonds (the proton's relay: none; the surface: Si(111), with one H on each top Si atom; the site: 1; the bond: to *Si (a back bond); the atom's end groups: HF₂; the atom's bonds to the solid: 1; the added atom: Ge)", "what_changes": "the etchant", "about": "These values are gathered from the members' own records, and the series may have further members that aren't given here. A pair of members is compared in the methods that have both. The methods disagree on it if two put it in opposite orders, each by more than any stated margin, and it's otherwise too close to tell if one is within that margin. Signs are counted likewise. A percentage is null where the mean size is within the margin. Agreement between methods doesn't show that they're right.", "quantities": [{"quantity": "the barrier from the lowest earlier minimum on the surface to the saddle, in eV", "methods_and_checks": ["Plane-wave PAW DFT on slabs in VASP 6.6.1, with no zero-point terms. A learned potential proposed the structures, r²SCAN+rVV10 converged them, and any other method is a single point on those. Where 17 saddles from the same search were set against experiments, mostly for small molecules on silicon and metals, r²SCAN+rVV10's energy from the gas was off by 0.38 eV on average (70% of their mean size), and too low in 16. Against seven measured activation energies of eliminations from silanes, halodisilanes and germanes in the gas, r²SCAN+rVV10 with zero-point terms was off by 0.18 eV on average (8%), and missed our mark on the changes between like reactions (0.28 eV off, or about 100% of their mean size). On those molecules ωB97M-V (7%) and CCSD(T) (5%) met our marks. The highest step of one atom's removal didn't predict the measured activation energies of eight whole etches of Si and SiO₂, and missed our mark. Three of those, all by halogens or their atoms, had a stage for which no path to a stable product was found, and the other five were off by 0.8 eV on average (about 80%). These checks, and any counts of repeated searches, are from calculations in our DFT code, another code. The quickest 26 of 28 steps that were searched afresh in both codes had the same sort of outcome, though in one a search found only a part of the path. Their r²SCAN+rVV10 barriers and other energies differed by a mean 0.018 eV (under 2%), and by at most 0.05 eV but for two reaction energies (0.13 and 0.28 eV), whose searches probably found different products. The other 2 weren't compared. RPBE has no dispersion term, so can put a state that dispersion binds, as it does a large adsorbed molecule, far too high. The methods' agreement is therefore also counted without it. A value “on a cluster” is a hybrid's on the slab, corrected to the named method on a cluster that is cut from it, and so isn't independent of that hybrid's."], "members": [{"member": "HCl", "r²SCAN+rVV10": 1.65, "CCSD(T) on a cluster": 2.07, "HSE06-D3(BJ)": 1.83, "rev-vdW-DF2": 1.63, "RPBE": 1.96, "ωB97M-V on a cluster": 2.01}, {"member": "HF", "r²SCAN+rVV10": 1.81, "CCSD(T) on a cluster": 2.24, "HSE06-D3(BJ)": 2.05, "rev-vdW-DF2": 1.79, "RPBE": 2.01, "ωB97M-V on a cluster": 2.11}], "agreement": {"margin": 0.03, "all methods but CCSD(T) on a cluster and RPBE and ωB97M-V on a cluster": {"on_each_member's_sign": {"agree": 2, "disagree": 0}, "on_each_pair's_order": {"agree": 1, "disagree": 0}}, "all methods": {"on_each_member's_sign": {"agree": 2, "disagree": 0}, "on_each_pair's_order": {"agree": 1, "disagree": 0}}, "HSE06-D3(BJ) against r²SCAN+rVV10": {"on_each_member's_sign": {"agree": 2, "disagree": 0}, "on_each_pair's_order": {"agree": 1, "disagree": 0}, "mean_difference": 0.21, "mean_absolute_difference_as_percent_of_the_mean_size": 12.1, "mean_absolute_difference_in_changes_between_members_as_percent_of_their_mean_size": 37.5}, "rev-vdW-DF2 against r²SCAN+rVV10": {"on_each_member's_sign": {"agree": 2, "disagree": 0}, "on_each_pair's_order": {"agree": 1, "disagree": 0}, "mean_difference": -0.02, "mean_absolute_difference_as_percent_of_the_mean_size": 1.2, "mean_absolute_difference_in_changes_between_members_as_percent_of_their_mean_size": 0.0}, "CCSD(T) on a cluster against r²SCAN+rVV10": {"on_each_member's_sign": {"agree": 2, "disagree": 0}, "on_each_pair's_order": {"agree": 1, "disagree": 0}, "mean_difference": 0.425, "mean_absolute_difference_as_percent_of_the_mean_size": 24.6, "mean_absolute_difference_in_changes_between_members_as_percent_of_their_mean_size": 6.3}, "RPBE against r²SCAN+rVV10": {"on_each_member's_sign": {"agree": 2, "disagree": 0}, "on_each_pair's_order": {"agree": 1, "disagree": 0}, "mean_difference": 0.255, "mean_absolute_difference_as_percent_of_the_mean_size": 14.7, "mean_absolute_difference_in_changes_between_members_as_percent_of_their_mean_size": 68.8}, "ωB97M-V on a cluster against r²SCAN+rVV10": {"on_each_member's_sign": {"agree": 2, "disagree": 0}, "on_each_pair's_order": {"agree": 1, "disagree": 0}, "mean_difference": 0.33, "mean_absolute_difference_as_percent_of_the_mean_size": 19.1, "mean_absolute_difference_in_changes_between_members_as_percent_of_their_mean_size": 37.5}}}, {"quantity": "the largest rise on the whole way from the reactants to the products, any desorption included, in eV", "methods_and_checks": ["Plane-wave PAW DFT on slabs in VASP 6.6.1, with no zero-point terms. A learned potential proposed the structures, r²SCAN+rVV10 converged them, and any other method is a single point on those. Where 17 saddles from the same search were set against experiments, mostly for small molecules on silicon and metals, r²SCAN+rVV10's energy from the gas was off by 0.38 eV on average (70% of their mean size), and too low in 16. Against seven measured activation energies of eliminations from silanes, halodisilanes and germanes in the gas, r²SCAN+rVV10 with zero-point terms was off by 0.18 eV on average (8%), and missed our mark on the changes between like reactions (0.28 eV off, or about 100% of their mean size). On those molecules ωB97M-V (7%) and CCSD(T) (5%) met our marks. The highest step of one atom's removal didn't predict the measured activation energies of eight whole etches of Si and SiO₂, and missed our mark. Three of those, all by halogens or their atoms, had a stage for which no path to a stable product was found, and the other five were off by 0.8 eV on average (about 80%). These checks, and any counts of repeated searches, are from calculations in our DFT code, another code. The quickest 26 of 28 steps that were searched afresh in both codes had the same sort of outcome, though in one a search found only a part of the path. Their r²SCAN+rVV10 barriers and other energies differed by a mean 0.018 eV (under 2%), and by at most 0.05 eV but for two reaction energies (0.13 and 0.28 eV), whose searches probably found different products. The other 2 weren't compared. RPBE has no dispersion term, so can put a state that dispersion binds, as it does a large adsorbed molecule, far too high. The methods' agreement is therefore also counted without it. A value “on a cluster” is a hybrid's on the slab, corrected to the named method on a cluster that is cut from it, and so isn't independent of that hybrid's."], "members": [{"member": "HCl", "r²SCAN+rVV10": 1.65, "CCSD(T) on a cluster": 2.07, "HSE06-D3(BJ)": 1.83, "rev-vdW-DF2": 1.63, "RPBE": 1.96, "ωB97M-V on a cluster": 2.01}, {"member": "HF", "r²SCAN+rVV10": 1.81, "CCSD(T) on a cluster": 2.24, "HSE06-D3(BJ)": 2.05, "rev-vdW-DF2": 1.79, "RPBE": 2.01, "ωB97M-V on a cluster": 2.11}], "agreement": {"margin": 0.03, "all methods but CCSD(T) on a cluster and RPBE and ωB97M-V on a cluster": {"on_each_member's_sign": {"agree": 2, "disagree": 0}, "on_each_pair's_order": {"agree": 1, "disagree": 0}}, "all methods": {"on_each_member's_sign": {"agree": 2, "disagree": 0}, "on_each_pair's_order": {"agree": 1, "disagree": 0}}, "HSE06-D3(BJ) against r²SCAN+rVV10": {"on_each_member's_sign": {"agree": 2, "disagree": 0}, "on_each_pair's_order": {"agree": 1, "disagree": 0}, "mean_difference": 0.21, "mean_absolute_difference_as_percent_of_the_mean_size": 12.1, "mean_absolute_difference_in_changes_between_members_as_percent_of_their_mean_size": 37.5}, "rev-vdW-DF2 against r²SCAN+rVV10": {"on_each_member's_sign": {"agree": 2, "disagree": 0}, "on_each_pair's_order": {"agree": 1, "disagree": 0}, "mean_difference": -0.02, "mean_absolute_difference_as_percent_of_the_mean_size": 1.2, "mean_absolute_difference_in_changes_between_members_as_percent_of_their_mean_size": 0.0}, "CCSD(T) on a cluster against r²SCAN+rVV10": {"on_each_member's_sign": {"agree": 2, "disagree": 0}, "on_each_pair's_order": {"agree": 1, "disagree": 0}, "mean_difference": 0.425, "mean_absolute_difference_as_percent_of_the_mean_size": 24.6, "mean_absolute_difference_in_changes_between_members_as_percent_of_their_mean_size": 6.3}, "RPBE against r²SCAN+rVV10": {"on_each_member's_sign": {"agree": 2, "disagree": 0}, "on_each_pair's_order": {"agree": 1, "disagree": 0}, "mean_difference": 0.255, "mean_absolute_difference_as_percent_of_the_mean_size": 14.7, "mean_absolute_difference_in_changes_between_members_as_percent_of_their_mean_size": 68.8}, "ωB97M-V on a cluster against r²SCAN+rVV10": {"on_each_member's_sign": {"agree": 2, "disagree": 0}, "on_each_pair's_order": {"agree": 1, "disagree": 0}, "mean_difference": 0.33, "mean_absolute_difference_as_percent_of_the_mean_size": 19.1, "mean_absolute_difference_in_changes_between_members_as_percent_of_their_mean_size": 37.5}}}, {"quantity": "the saddle's energy from the gas, in eV", "methods_and_checks": ["Plane-wave PAW DFT on slabs in VASP 6.6.1, with no zero-point terms. A learned potential proposed the structures, r²SCAN+rVV10 converged them, and any other method is a single point on those. Where 17 saddles from the same search were set against experiments, mostly for small molecules on silicon and metals, r²SCAN+rVV10's energy from the gas was off by 0.38 eV on average (70% of their mean size), and too low in 16. Against seven measured activation energies of eliminations from silanes, halodisilanes and germanes in the gas, r²SCAN+rVV10 with zero-point terms was off by 0.18 eV on average (8%), and missed our mark on the changes between like reactions (0.28 eV off, or about 100% of their mean size). On those molecules ωB97M-V (7%) and CCSD(T) (5%) met our marks. The highest step of one atom's removal didn't predict the measured activation energies of eight whole etches of Si and SiO₂, and missed our mark. Three of those, all by halogens or their atoms, had a stage for which no path to a stable product was found, and the other five were off by 0.8 eV on average (about 80%). These checks, and any counts of repeated searches, are from calculations in our DFT code, another code. The quickest 26 of 28 steps that were searched afresh in both codes had the same sort of outcome, though in one a search found only a part of the path. Their r²SCAN+rVV10 barriers and other energies differed by a mean 0.018 eV (under 2%), and by at most 0.05 eV but for two reaction energies (0.13 and 0.28 eV), whose searches probably found different products. The other 2 weren't compared. RPBE has no dispersion term, so can put a state that dispersion binds, as it does a large adsorbed molecule, far too high. The methods' agreement is therefore also counted without it. A value “on a cluster” is a hybrid's on the slab, corrected to the named method on a cluster that is cut from it, and so isn't independent of that hybrid's."], "members": [{"member": "HCl", "r²SCAN+rVV10": 1.38, "CCSD(T) on a cluster": 1.82, "HSE06-D3(BJ)": 1.54, "rev-vdW-DF2": 1.36, "RPBE": 1.93, "ωB97M-V on a cluster": 1.74}, {"member": "HF", "r²SCAN+rVV10": 1.43, "CCSD(T) on a cluster": 1.94, "HSE06-D3(BJ)": 1.72, "rev-vdW-DF2": 1.45, "RPBE": 1.85, "ωB97M-V on a cluster": 1.78}], "agreement": {"margin": 0.03, "all methods but CCSD(T) on a cluster and RPBE and ωB97M-V on a cluster": {"on_each_member's_sign": {"agree": 2, "disagree": 0}, "on_each_pair's_order": {"agree": 1, "disagree": 0}}, "all methods": {"on_each_member's_sign": {"agree": 2, "disagree": 0}, "on_each_pair's_order": {"agree": 0, "disagree": 1}}, "HSE06-D3(BJ) against r²SCAN+rVV10": {"on_each_member's_sign": {"agree": 2, "disagree": 0}, "on_each_pair's_order": {"agree": 1, "disagree": 0}, "mean_difference": 0.225, "mean_absolute_difference_as_percent_of_the_mean_size": 16.0, "mean_absolute_difference_in_changes_between_members_as_percent_of_their_mean_size": 260.0}, "rev-vdW-DF2 against r²SCAN+rVV10": {"on_each_member's_sign": {"agree": 2, "disagree": 0}, "on_each_pair's_order": {"agree": 1, "disagree": 0}, "mean_difference": 0.0, "mean_absolute_difference_as_percent_of_the_mean_size": 1.4, "mean_absolute_difference_in_changes_between_members_as_percent_of_their_mean_size": 80.0}, "CCSD(T) on a cluster against r²SCAN+rVV10": {"on_each_member's_sign": {"agree": 2, "disagree": 0}, "on_each_pair's_order": {"agree": 1, "disagree": 0}, "mean_difference": 0.475, "mean_absolute_difference_as_percent_of_the_mean_size": 33.8, "mean_absolute_difference_in_changes_between_members_as_percent_of_their_mean_size": 140.0}, "RPBE against r²SCAN+rVV10": {"on_each_member's_sign": {"agree": 2, "disagree": 0}, "on_each_pair's_order": {"agree": 0, "disagree": 1}, "mean_difference": 0.485, "mean_absolute_difference_as_percent_of_the_mean_size": 34.5, "mean_absolute_difference_in_changes_between_members_as_percent_of_their_mean_size": 260.0}, "ωB97M-V on a cluster against r²SCAN+rVV10": {"on_each_member's_sign": {"agree": 2, "disagree": 0}, "on_each_pair's_order": {"agree": 1, "disagree": 0}, "mean_difference": 0.355, "mean_absolute_difference_as_percent_of_the_mean_size": 25.3, "mean_absolute_difference_in_changes_between_members_as_percent_of_their_mean_size": 20.0}}}, {"quantity": "the adsorption energy, in eV", "methods_and_checks": ["Plane-wave PAW DFT on slabs in VASP 6.6.1, with no zero-point terms. A learned potential proposed the structures, r²SCAN+rVV10 converged them, and any other method is a single point on those. Where 17 saddles from the same search were set against experiments, mostly for small molecules on silicon and metals, r²SCAN+rVV10's energy from the gas was off by 0.38 eV on average (70% of their mean size), and too low in 16. Against seven measured activation energies of eliminations from silanes, halodisilanes and germanes in the gas, r²SCAN+rVV10 with zero-point terms was off by 0.18 eV on average (8%), and missed our mark on the changes between like reactions (0.28 eV off, or about 100% of their mean size). On those molecules ωB97M-V (7%) and CCSD(T) (5%) met our marks. The highest step of one atom's removal didn't predict the measured activation energies of eight whole etches of Si and SiO₂, and missed our mark. Three of those, all by halogens or their atoms, had a stage for which no path to a stable product was found, and the other five were off by 0.8 eV on average (about 80%). These checks, and any counts of repeated searches, are from calculations in our DFT code, another code. The quickest 26 of 28 steps that were searched afresh in both codes had the same sort of outcome, though in one a search found only a part of the path. Their r²SCAN+rVV10 barriers and other energies differed by a mean 0.018 eV (under 2%), and by at most 0.05 eV but for two reaction energies (0.13 and 0.28 eV), whose searches probably found different products. The other 2 weren't compared. RPBE has no dispersion term, so can put a state that dispersion binds, as it does a large adsorbed molecule, far too high. The methods' agreement is therefore also counted without it. A value “on a cluster” is a hybrid's on the slab, corrected to the named method on a cluster that is cut from it, and so isn't independent of that hybrid's."], "members": [{"member": "HCl", "r²SCAN+rVV10": -0.27, "CCSD(T) on a cluster": -0.25, "HSE06-D3(BJ)": -0.29, "rev-vdW-DF2": -0.27, "RPBE": -0.03, "ωB97M-V on a cluster": -0.26}, {"member": "HF", "r²SCAN+rVV10": -0.37, "CCSD(T) on a cluster": -0.3, "HSE06-D3(BJ)": -0.33, "rev-vdW-DF2": -0.34, "RPBE": -0.15, "ωB97M-V on a cluster": -0.33}], "agreement": {"margin": 0.03, "all methods but CCSD(T) on a cluster and RPBE and ωB97M-V on a cluster": {"on_each_member's_sign": {"agree": 2, "disagree": 0}, "on_each_pair's_order": {"agree": 1, "disagree": 0}}, "all methods": {"on_each_member's_sign": {"agree": 1, "disagree": 0, "too_close_to_tell": 1}, "on_each_pair's_order": {"agree": 1, "disagree": 0}}, "HSE06-D3(BJ) against r²SCAN+rVV10": {"on_each_member's_sign": {"agree": 2, "disagree": 0}, "on_each_pair's_order": {"agree": 1, "disagree": 0}, "mean_difference": 0.01, "mean_absolute_difference_as_percent_of_the_mean_size": 9.4, "mean_absolute_difference_in_changes_between_members_as_percent_of_their_mean_size": 60.0}, "rev-vdW-DF2 against r²SCAN+rVV10": {"on_each_member's_sign": {"agree": 2, "disagree": 0}, "on_each_pair's_order": {"agree": 1, "disagree": 0}, "mean_difference": 0.015, "mean_absolute_difference_as_percent_of_the_mean_size": 4.7, "mean_absolute_difference_in_changes_between_members_as_percent_of_their_mean_size": 30.0}, "CCSD(T) on a cluster against r²SCAN+rVV10": {"on_each_member's_sign": {"agree": 2, "disagree": 0}, "on_each_pair's_order": {"agree": 1, "disagree": 0}, "mean_difference": 0.045, "mean_absolute_difference_as_percent_of_the_mean_size": 14.1, "mean_absolute_difference_in_changes_between_members_as_percent_of_their_mean_size": 50.0}, "RPBE against r²SCAN+rVV10": {"on_each_member's_sign": {"agree": 1, "disagree": 0, "too_close_to_tell": 1}, "on_each_pair's_order": {"agree": 1, "disagree": 0}, "mean_difference": 0.23, "mean_absolute_difference_as_percent_of_the_mean_size": 71.9, "mean_absolute_difference_in_changes_between_members_as_percent_of_their_mean_size": 20.0}, "ωB97M-V on a cluster against r²SCAN+rVV10": {"on_each_member's_sign": {"agree": 2, "disagree": 0}, "on_each_pair's_order": {"agree": 1, "disagree": 0}, "mean_difference": 0.025, "mean_absolute_difference_as_percent_of_the_mean_size": 7.8, "mean_absolute_difference_in_changes_between_members_as_percent_of_their_mean_size": 30.0}}}, {"quantity": "the reaction energy, in eV", "methods_and_checks": ["Plane-wave PAW DFT on slabs in VASP 6.6.1, with no zero-point terms. A learned potential proposed the structures, r²SCAN+rVV10 converged them, and any other method is a single point on those. Where 17 saddles from the same search were set against experiments, mostly for small molecules on silicon and metals, r²SCAN+rVV10's energy from the gas was off by 0.38 eV on average (70% of their mean size), and too low in 16. Against seven measured activation energies of eliminations from silanes, halodisilanes and germanes in the gas, r²SCAN+rVV10 with zero-point terms was off by 0.18 eV on average (8%), and missed our mark on the changes between like reactions (0.28 eV off, or about 100% of their mean size). On those molecules ωB97M-V (7%) and CCSD(T) (5%) met our marks. The highest step of one atom's removal didn't predict the measured activation energies of eight whole etches of Si and SiO₂, and missed our mark. Three of those, all by halogens or their atoms, had a stage for which no path to a stable product was found, and the other five were off by 0.8 eV on average (about 80%). These checks, and any counts of repeated searches, are from calculations in our DFT code, another code. The quickest 26 of 28 steps that were searched afresh in both codes had the same sort of outcome, though in one a search found only a part of the path. Their r²SCAN+rVV10 barriers and other energies differed by a mean 0.018 eV (under 2%), and by at most 0.05 eV but for two reaction energies (0.13 and 0.28 eV), whose searches probably found different products. The other 2 weren't compared. RPBE has no dispersion term, so can put a state that dispersion binds, as it does a large adsorbed molecule, far too high. The methods' agreement is therefore also counted without it. A value “on a cluster” is a hybrid's on the slab, corrected to the named method on a cluster that is cut from it, and so isn't independent of that hybrid's."], "members": [{"member": "HCl", "r²SCAN+rVV10": -0.16, "CCSD(T) on a cluster": -0.12, "HSE06-D3(BJ)": -0.01, "rev-vdW-DF2": -0.08, "RPBE": -0.36, "ωB97M-V on a cluster": -0.11}, {"member": "HF", "r²SCAN+rVV10": -0.07, "CCSD(T) on a cluster": -0.06, "HSE06-D3(BJ)": 0.12, "rev-vdW-DF2": 0.02, "RPBE": -0.28, "ωB97M-V on a cluster": -0.05}], "agreement": {"margin": 0.03, "all methods but CCSD(T) on a cluster and RPBE and ωB97M-V on a cluster": {"on_each_member's_sign": {"agree": 0, "disagree": 1, "too_close_to_tell": 1}, "on_each_pair's_order": {"agree": 1, "disagree": 0}}, "all methods": {"on_each_member's_sign": {"agree": 0, "disagree": 1, "too_close_to_tell": 1}, "on_each_pair's_order": {"agree": 1, "disagree": 0}}, "HSE06-D3(BJ) against r²SCAN+rVV10": {"on_each_member's_sign": {"agree": 0, "disagree": 1, "too_close_to_tell": 1}, "on_each_pair's_order": {"agree": 1, "disagree": 0}, "mean_difference": 0.17, "mean_absolute_difference_as_percent_of_the_mean_size": 147.8, "mean_absolute_difference_in_changes_between_members_as_percent_of_their_mean_size": 44.4}, "rev-vdW-DF2 against r²SCAN+rVV10": {"on_each_member's_sign": {"agree": 1, "disagree": 0, "too_close_to_tell": 1}, "on_each_pair's_order": {"agree": 1, "disagree": 0}, "mean_difference": 0.085, "mean_absolute_difference_as_percent_of_the_mean_size": 73.9, "mean_absolute_difference_in_changes_between_members_as_percent_of_their_mean_size": 11.1}, "CCSD(T) on a cluster against r²SCAN+rVV10": {"on_each_member's_sign": {"agree": 2, "disagree": 0}, "on_each_pair's_order": {"agree": 1, "disagree": 0}, "mean_difference": 0.025, "mean_absolute_difference_as_percent_of_the_mean_size": 21.7, "mean_absolute_difference_in_changes_between_members_as_percent_of_their_mean_size": 33.3}, "RPBE against r²SCAN+rVV10": {"on_each_member's_sign": {"agree": 2, "disagree": 0}, "on_each_pair's_order": {"agree": 1, "disagree": 0}, "mean_difference": -0.205, "mean_absolute_difference_as_percent_of_the_mean_size": 178.3, "mean_absolute_difference_in_changes_between_members_as_percent_of_their_mean_size": 11.1}, "ωB97M-V on a cluster against r²SCAN+rVV10": {"on_each_member's_sign": {"agree": 2, "disagree": 0}, "on_each_pair's_order": {"agree": 1, "disagree": 0}, "mean_difference": 0.035, "mean_absolute_difference_as_percent_of_the_mean_size": 30.4, "mean_absolute_difference_in_changes_between_members_as_percent_of_their_mean_size": 33.3}}}]}